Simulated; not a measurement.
{"formula": "Cs2ZnSn", "space_group": "Cmcm", "property": "electric field gradients and quadrupole couplings", "method": {"name": "r²SCAN", "program": "dft", "known_error": "In our tests on 74 crystals, 83 quadrupole couplings of various elements lay typically 10% from the measured ones, and within 25% four times in five, though small ones can be far off."}, "notes": ["The gradients are for atoms at rest. Vzz is the tensor's principal value of largest size. A coupling is the size of eQVzz/h, for the isotope's tabulated quadrupole moment Q (Stone, IAEA, INDC(NDS)-0833, 2021).", "Spin–orbit coupling is left out, which can move the gradients at and beside Sn. In our tests it moved some heavy elements' by next to nothing, and Bi's in Bi₂Se₃ by over half."], "structure": {"cell": {"a": 12.083, "b": 8.257, "c": 7.077}, "sites": [["Cs", "8g", 0.1645, 0.3384, 0.25], ["Zn", "4a", 0, 0, 0], ["Sn", "4c", 0, 0.7727, 0.25]], "relaxed_in": "r²SCAN", "starting_structure": "a calculated one from the Open Quantum Materials Database"}, "values": {"sites": {"Cs": {"Vzz_1e21_V_per_m2": -3.21, "asymmetry": 0.03, "isotope": "133Cs", "quadrupole_coupling_size_MHz": 0.266, "highest_NQR_line_MHz": 0.057}, "Zn": {"Vzz_1e21_V_per_m2": -13.0, "asymmetry": 0.37, "Vzz_axis": "towards a neighbouring Sn", "isotope": "67Zn", "quadrupole_coupling_size_MHz": 38.3, "highest_NQR_line_MHz": 11.2}, "Sn": {"Vzz_1e21_V_per_m2": 1.76, "asymmetry": 0.43}}}, "ground_state": {"method": "r²SCAN", "program": "dft", "energy_above_hull_meV_per_atom": 0, "magnetic_order": "none"}, "notes_on_the_results": {"notes": ["The remaining notes are on the crystal's structure and ground state.", "At its size, the gap in r²SCAN is typically 20 to 40% too narrow, by our tests, and can be under half the real one."]}, "run_times": {"this_property": ["r²SCAN single point with electric field gradients (8 atoms, 120 k-points): 33 s on 4 vCPUs (Intel Xeon)."]}}